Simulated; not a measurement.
{"series": "A free film of a compound in the phase cubic P-43m (the rhombohedral R3m phase before any strain) with (111) faces, 5 layers of cations thick, at its crystal's own lattice, with 2 × (H2O taken up) on each face of the cell", "what_changes": "the compound", "about": "These values are gathered from the members' own records, and the series may have further members that aren't given here. A pair of members is compared in the methods that have both. The methods disagree on it if two put it in opposite orders, each by more than any stated margin, and it's otherwise too close to tell if one is within that margin. Signs are counted likewise. A percentage is null where the mean size is within the margin. Agreement between methods doesn't show that they're right.", "quantities": [{"quantity": "the film's energy over the compound's usual crystal, against free H2O at 0 K, in meV per cation", "methods_and_checks": ["Single points, in VASP unless another code is named, on r²SCAN+rVV10 structures that the learned potential PET-MAD searched, at 0 K with static nuclei. One-shot HSE06 is HSE06's energy and levels on r²SCAN+rVV10's orbitals, without self-consistency. r²SCAN+rVV10's adsorption energies of water, with no vibrations, against 10 heats measured on oxides' powders: 39% off on average (our mark is 25%), and 10 are too large in size; the changes between them are 59% off (mark 50%), and 26 of 33 go the right way. This missed our marks. r²SCAN+rVV10's adsorption energies of water and ammonia, with no vibrations, against 6 from thermal desorption off single faces of TiO2 and MgO: 24% off on average (our mark is 25%), and 5 are too large in size; the changes between them are 40% off (mark 50%), and 6 of 6 go the right way. This met our marks. r²SCAN+rVV10's surface energies with water, against 7 measured on powders: 62% off on average (our mark is 25%), and 0 are too large in size; the changes between them are 92% off (mark 50%), and 13 of 17 go the right way. This missed our marks. A search with twice the effort, from another seed, found a lower form, by over 0.02 J/m², in 3 of 34 films with an ending or moved ions that keep their phase. The largest gain was 0.09 J/m², or 8% of their mean surface energy. The records give the forms so found, but a film with no such start may have missed as much."], "members": [{"member": "HfO2", "note": "It has left its phase, as it was cut, and its middle fits the polar orthorhombic (Pca2₁) crystal. Its cut leaves two unlike faces.", "r²SCAN+rVV10": 228.7, "r²SCAN": 201.0, "PBEsol": 184.1, "LDA": 157.9, "one-shot HSE06": 202.6}, {"member": "ZrO2", "note": "It has left its phase, as it was cut, and its middle fits the tetragonal (P4₂/nmc) crystal. Its cut leaves two unlike faces.", "r²SCAN+rVV10": 185.1, "r²SCAN": 162.7, "PBEsol": 159.8, "LDA": 136.5, "one-shot HSE06": 184.2}], "agreement": {"margin": 3.0, "all methods": {"on_each_member's_sign": {"agree": 2, "disagree": 0}, "on_each_pair's_order": {"agree": 1, "disagree": 0}}, "r²SCAN against r²SCAN+rVV10": {"on_each_member's_sign": {"agree": 2, "disagree": 0}, "on_each_pair's_order": {"agree": 1, "disagree": 0}, "mean_difference": -25.0, "mean_absolute_difference_as_percent_of_the_mean_size": 12.1, "mean_absolute_difference_in_changes_between_members_as_percent_of_their_mean_size": 12.2}, "PBEsol against r²SCAN+rVV10": {"on_each_member's_sign": {"agree": 2, "disagree": 0}, "on_each_pair's_order": {"agree": 1, "disagree": 0}, "mean_difference": -34.9, "mean_absolute_difference_as_percent_of_the_mean_size": 16.9, "mean_absolute_difference_in_changes_between_members_as_percent_of_their_mean_size": 44.3}, "LDA against r²SCAN+rVV10": {"on_each_member's_sign": {"agree": 2, "disagree": 0}, "on_each_pair's_order": {"agree": 1, "disagree": 0}, "mean_difference": -59.7, "mean_absolute_difference_as_percent_of_the_mean_size": 28.9, "mean_absolute_difference_in_changes_between_members_as_percent_of_their_mean_size": 50.9}, "one-shot HSE06 against r²SCAN+rVV10": {"on_each_member's_sign": {"agree": 2, "disagree": 0}, "on_each_pair's_order": {"agree": 1, "disagree": 0}, "mean_difference": -13.5, "mean_absolute_difference_as_percent_of_the_mean_size": 6.5, "mean_absolute_difference_in_changes_between_members_as_percent_of_their_mean_size": 57.8}}}, {"quantity": "the film's gap, in eV", "methods_and_checks": ["Single points, in VASP unless another code is named, on r²SCAN+rVV10 structures that the learned potential PET-MAD searched, at 0 K with static nuclei. One-shot HSE06 is HSE06's energy and levels on r²SCAN+rVV10's orbitals, without self-consistency. The crystals' ionisation energies in HSE06, one-shot or self-consistent, against 9 from photoemission on oxides and GaN: 7% off on average (our mark is 10%), and 3 are too large in size; the changes between them are 71% off (mark 50%), and 24 of 27 go the right way. This missed our marks. A search with twice the effort, from another seed, found a lower form, by over 0.02 J/m², in 3 of 34 films with an ending or moved ions that keep their phase. The largest gain was 0.09 J/m², or 8% of their mean surface energy. The records give the forms so found, but a film with no such start may have missed as much. With hydrogen on the faces, the levels depend on which of several nearly tied arrangements is lowest. In 33 of our first 94 watered films with several forms, those within 0.1 eV of each other differed by over 0.5 eV in the vacuum's step, and by up to 1.9 eV, or 30% of an ionisation energy. One-shot gaps are wider than self-consistent ones by 10% in TiO2, 32% in CeO2, and within 5% of them in our other compounds that had both."], "members": [{"member": "HfO2", "note": "It has left its phase, as it was cut, and its middle fits the polar orthorhombic (Pca2₁) crystal. Its cut leaves two unlike faces.", "r²SCAN+rVV10": 3.83, "one-shot HSE06": 5.12}, {"member": "ZrO2", "note": "It has left its phase, as it was cut, and its middle fits the tetragonal (P4₂/nmc) crystal. Its cut leaves two unlike faces.", "r²SCAN+rVV10": 4.6, "one-shot HSE06": 5.83}], "agreement": {"margin": 0.05, "one-shot HSE06 against r²SCAN+rVV10": {"on_each_member's_sign": {"agree": 2, "disagree": 0}, "on_each_pair's_order": {"agree": 1, "disagree": 0}, "mean_difference": 1.26, "mean_absolute_difference_as_percent_of_the_mean_size": 29.9, "mean_absolute_difference_in_changes_between_members_as_percent_of_their_mean_size": 7.8}}}, {"quantity": "the energy of the change from the bare film, against free H2O at 0 K, in eV for each (H2O taken up)", "methods_and_checks": ["Single points, in VASP unless another code is named, on r²SCAN+rVV10 structures that the learned potential PET-MAD searched, at 0 K with static nuclei. One-shot HSE06 is HSE06's energy and levels on r²SCAN+rVV10's orbitals, without self-consistency. r²SCAN+rVV10's adsorption energies of water, with no vibrations, against 10 heats measured on oxides' powders: 39% off on average (our mark is 25%), and 10 are too large in size; the changes between them are 59% off (mark 50%), and 26 of 33 go the right way. This missed our marks. r²SCAN+rVV10's adsorption energies of water and ammonia, with no vibrations, against 6 from thermal desorption off single faces of TiO2 and MgO: 24% off on average (our mark is 25%), and 5 are too large in size; the changes between them are 40% off (mark 50%), and 6 of 6 go the right way. This met our marks. r²SCAN+rVV10's surface energies with water, against 7 measured on powders: 62% off on average (our mark is 25%), and 0 are too large in size; the changes between them are 92% off (mark 50%), and 13 of 17 go the right way. This missed our marks. A search with twice the effort, from another seed, found a lower form, by over 0.02 J/m², in 3 of 34 films with an ending or moved ions that keep their phase. The largest gain was 0.09 J/m², or 8% of their mean surface energy. The records give the forms so found, but a film with no such start may have missed as much."], "members": [{"member": "HfO2", "note": "It has left its phase, as it was cut, and its middle fits the polar orthorhombic (Pca2₁) crystal. Its cut leaves two unlike faces.", "r²SCAN+rVV10": -1.673, "r²SCAN": -1.59, "PBEsol": -1.489, "LDA": -1.82, "one-shot HSE06": -1.469}, {"member": "ZrO2", "note": "It has left its phase, as it was cut, and its middle fits the tetragonal (P4₂/nmc) crystal. Its cut leaves two unlike faces.", "r²SCAN+rVV10": -1.478, "r²SCAN": -1.386, "PBEsol": -1.297, "LDA": -1.567, "one-shot HSE06": -1.242}], "agreement": {"margin": 0.03, "all methods": {"on_each_member's_sign": {"agree": 2, "disagree": 0}, "on_each_pair's_order": {"agree": 1, "disagree": 0}}, "r²SCAN against r²SCAN+rVV10": {"on_each_member's_sign": {"agree": 2, "disagree": 0}, "on_each_pair's_order": {"agree": 1, "disagree": 0}, "mean_difference": 0.0875, "mean_absolute_difference_as_percent_of_the_mean_size": 5.6, "mean_absolute_difference_in_changes_between_members_as_percent_of_their_mean_size": 4.6}, "PBEsol against r²SCAN+rVV10": {"on_each_member's_sign": {"agree": 2, "disagree": 0}, "on_each_pair's_order": {"agree": 1, "disagree": 0}, "mean_difference": 0.182, "mean_absolute_difference_as_percent_of_the_mean_size": 11.6, "mean_absolute_difference_in_changes_between_members_as_percent_of_their_mean_size": 1.5}, "LDA against r²SCAN+rVV10": {"on_each_member's_sign": {"agree": 2, "disagree": 0}, "on_each_pair's_order": {"agree": 1, "disagree": 0}, "mean_difference": -0.118, "mean_absolute_difference_as_percent_of_the_mean_size": 7.5, "mean_absolute_difference_in_changes_between_members_as_percent_of_their_mean_size": 29.7}, "one-shot HSE06 against r²SCAN+rVV10": {"on_each_member's_sign": {"agree": 2, "disagree": 0}, "on_each_pair's_order": {"agree": 1, "disagree": 0}, "mean_difference": 0.22, "mean_absolute_difference_as_percent_of_the_mean_size": 14.0, "mean_absolute_difference_in_changes_between_members_as_percent_of_their_mean_size": 16.4}}}]}